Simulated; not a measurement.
{"formula": "C11H18CdO10", "space_group": "P-1", "property": "band gap under pressure", "method": {"name": "r²SCAN+rVV10, from cells of slightly less and more volume with the shape and atoms relaxed, at 0 K", "program": "dft", "known_error": "In our tests of r²SCAN on nine mostly stiff crystals without moments, the gap's dE/d ln V was on average 1.0 eV from the measured one and its dE/dP 7 meV per GPa, though a soft crystal's error per GPa can be many times that."}, "notes": ["Its molecules, chains or layers are only weakly bound to one another, so the modulus, and any slope per GPa, is rough.", "The remaining notes are on the crystal's structure and ground state.", "The gap in r²SCAN+rVV10 is typically 20 to 30% too narrow, by our tests."], "values": {"gap_slope_with_pressure_meV_per_GPa": -87.9, "gap_slope_with_log_volume_eV": 1.55, "least_direct_gap_slope_with_log_volume_eV": 1.57, "hydrostatic_bulk_modulus_GPa": 17.7}, "structure": {"cell": {"a": 7.279, "b": 8.58, "c": 11.464, "alpha": 86.57, "beta": 86.63, "gamma": 88.56}, "sites": [["Cd", "2i", 0.2523, 0.2492, 0.4831], ["H", "2i", 0.0797, 0.715, 0.6478], ["H", "2i", 0.0483, 0.8935, 0.6134], ["H", "2i", 0.0301, 0.8144, 0.131], ["H", "2i", 0.0906, 0.3306, 0.1688], ["H", "2i", 0.1313, 0.5897, 0.9769], ["H", "2i", 0.2194, 0.5558, 0.5464], ["H", "2i", 0.2064, 0.4642, 0.7208], ["H", "2i", 0.1356, 0.5796, 0.4225], ["H", "2i", 0.2242, 0.8432, 0.2147], ["H", "2i", 0.2405, 0.9075, 0.0018], ["H", "2i", 0.2709, 0.5702, 0.0976], ["H", "2i", 0.2765, 0.8641, 0.7986], ["H", "2i", 0.3577, 0.5996, 0.7077], ["H", "2i", 0.3727, 0.5829, 0.953], ["H", "2i", 0.42, 0.3471, 0.8435], ["H", "2i", 0.4171, 0.661, 0.4179], ["H", "2i", 0.4733, 0.8309, 0.8832], ["H", "2i", 0.4693, 0.8329, 0.3709], ["C", "2i", 0.0343, 0.1757, 0.687], ["C", "2i", 0.0793, 0.8762, 0.2038], ["C", "2i", 0.1544, 0.1123, 0.0934], ["C", "2i", 0.1584, 0.2743, 0.0953], ["C", "2i", 0.2435, 0.0332, 0.0025], ["C", "2i", 0.2532, 0.3612, 1.0056], ["C", "2i", 0.2581, 0.5354, 0.0084], ["C", "2i", 0.3369, 0.122, 0.913], ["C", "2i", 0.3424, 0.2843, 0.9142], ["C", "2i", 0.4192, 0.8978, 0.8078], ["C", "2i", 0.4649, 0.1431, 0.2999], ["O", "2i", 0.0219, 0.7875, 0.5913], ["O", "2i", 0.0343, 0.3203, 0.6593], ["O", "2i", 0.0582, 0.0397, 0.1853], ["O", "2i", 0.1253, 0.0769, 0.6293], ["O", "2i", 0.2279, 0.5739, 0.7014], ["O", "2i", 0.2362, 0.5275, 0.4644], ["O", "2i", 0.3891, 0.0397, 0.3665], ["O", "2i", 0.4293, 0.06, 0.82], ["O", "2i", 0.4482, 0.2878, 0.3175], ["O", "2i", 0.4802, 0.2722, 0.6098]], "relaxed_in": "r²SCAN+rVV10", "starting_structure": "a measured one from the Crystallography Open Database"}, "ground_state": {"method": "r²SCAN+rVV10", "program": "dft", "energy_above_hull_meV_per_atom": 139, "band_gap_eV": 4.07, "magnetic_order": "none"}, "notes_on_the_results": {"notes": ["With 2% less and more volume (steps of 0.02 in ln V), and the shape and atoms relaxed, the pressure changes by +0.37 and −0.34 GPa, which is a bulk modulus of 17.7 GPa. Each 1% of volume changes a by 0.28%, b by 0.28% and c by 0.52%, and the angles too.", "The r²SCAN+rVV10 gap changes by −31 meV when squeezed and by +31 meV when stretched, so dE/d ln V is 1.55 eV and dE/dP is −87.9 meV per GPa.", "The least direct gap changes by −31 meV when squeezed and by +32 meV when stretched, so its dE/d ln V is 1.57 eV and its dE/dP is −89.2 meV per GPa.", "The remaining notes are on the crystal's structure and ground state.", "Its volume ends 6% smaller than in the measured structure from which it began. The calculation leaves out thermal and zero-point expansion."]}, "run_times": {"this_property": ["r²SCAN+rVV10 relaxation in a fixed cell, 11 runs (80 atoms, 60 k-points): from 54 s (1 step) to 5.0 min (10 steps) on 16 vCPUs (Intel Xeon), summing to 36 min.", "r²SCAN+rVV10 single point with band energies, 3 runs (80 atoms, 18 k-points): from 37 s (bands at 36 k-points) to 2.1 min (bands at 48 k-points) on 16 vCPUs (Intel Xeon), summing to 3.3 min.", "Together these used 10 vCPU-hours."]}}